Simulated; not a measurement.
{"formula": "K4CePu3S8", "space_group": "R-3m", "property": "effective masses", "method": {"name": "r²SCAN+rVV10 without spin–orbit coupling or phonons, as the bare bands' conductivity masses, averaged over each edge's carriers at 300 K", "program": "The DFT code and BoltzTraP2 26.3.1"}, "notes": ["A carrier's mass is the harmonic mean over directions.", "The distance to the next band is the least at one k-point, among the states within 0.1 eV of the edge.", "A density-of-states mass is that of one band with both spins which would hold as many carriers.", "The moments are held in their order, which a real crystal may have lost at 300 K. Another order, even of nearly the same energy, can halve or double a heavy mass.", "Values are capped at 50 mₑ. A heavier mass is only rough, and the interpolation's noise can make it far too light.", "The calculated cell is nearly 4 copies of a smaller one. That folds the bands, so the next band can be the same one, brought from another wavevector.", "In reality an actinide's 5f bands are much changed by spin–orbit coupling and by correlation, which are left out, so the figures for any edge that is made of them are only a rough guide.", "The remaining notes are on the crystal's structure and ground state.", "r²SCAN leaves the 4f electron of trivalent Ce at the Fermi level, which can make an insulator a metal. A partly filled 4f shell has several states in r²SCAN, and a calculation can end in one that is up to 0.1 eV per atom above the lowest.", "A partly filled 5f shell has several states in r²SCAN, and a calculation can end in one that is up to 0.1 eV per atom above the lowest, with another gap and another ranking of the magnetic orders.", "r²SCAN puts the filled 5f levels of plutonium too high and the empty ones too low, so the real gap may be much wider than r²SCAN's.", "r²SCAN+rVV10 can choose the wrong magnetic order, or give one to a crystal that really has none."], "caution": "Some of these results are doubtful; see the notes after them.", "values": {"electron_mass_mₑ": 21, "electron_masses_by_direction_mₑ": {"in the ab plane": 15, "along c": "over 50"}, "electron_density_of_states_mass_mₑ": 14, "effective_density_of_conduction_states_at_300_K_per_cm3": 1.3e+21, "distance_to_the_next_conduction_band_of_its_spin_eV": 0.0, "distance_to_the_conduction_bottom_of_the_other_spin_eV": 0.84, "hole_mass_mₑ": "over 50", "hole_masses_by_direction_mₑ": {"in the ab plane": "over 50", "along c": "over 50"}, "hole_density_of_states_mass_mₑ": 14, "effective_density_of_valence_states_at_300_K_per_cm3": 1.3e+21, "distance_to_the_next_valence_band_of_its_spin_eV": 0.49, "distance_to_the_valence_top_of_the_other_spin_eV": 2.19}, "structure": {"cell": {"a": 8.316, "c": 21.691}, "sites": [["K", "3a", 0, 0, 0], ["K", "9e", 0.5, 0, 0], ["Ce", "3b", 0, 0, 0.5], ["Pu", "9d", 0.5, 0, 0.5], ["S", "6c", 0, 0, 0.2347], ["S", "18h", 0.1652, 0.8348, 0.0974]], "relaxed_in": "r²SCAN+rVV10", "starting_structure": "a calculated one from the Alexandria database"}, "ground_state": {"method": "r²SCAN+rVV10", "program": "dft", "energy_above_hull_meV_per_atom": 0, "magnetic_order": "ferromagnetic", "kind_of_order_is_decided_in_this_method": false}, "notes_on_the_results": {"notes": ["Electrons: 15.0 mₑ in the ab plane and 130 along c, with a harmonic mean of 21.3. Their density-of-states mass, that of one band with both spins which would hold as many carriers as all their valleys do, is 14.2 mₑ. At the edge's own wavevector, the next band of its spin lies 0.05 eV higher. Among the states within 0.1 eV of the edge, that vertical distance falls to zero. The other spin's edge lies about 0.84 eV higher.", "Holes: 260 mₑ in the ab plane and 1200 along c, with a harmonic mean of 350. Their density-of-states mass, that of one band with both spins which would hold as many carriers as all their valleys do, is 13.7 mₑ. At the edge's own wavevector, the next band of its spin lies 0.49 eV lower. Among the states within 0.1 eV of the edge, that vertical distance is no smaller. The other spin's edge lies about 2.19 eV lower.", "The gap of these bands, 0.35 eV, is well under HSE06's, 2.37, so their edges may be other states than the real ones, or have other shapes.", "The conduction band may be cerium's 4f, which r²SCAN misplaces.", "The remaining notes are on the crystal's structure and ground state.", "The ground state's moments on plutonium are the spins alone, without the orbital moments that spin–orbit coupling brings. The real moments on plutonium, and their order, may be quite different, or they may vanish.", "The magnetic order is undecided, since the lowest states are too close to rank with confidence."], "on_the_method": {"known_error": "We have no test on magnets or on bands as narrow as its electrons' and holes', whose masses depend strongly on the functional, and whose real carriers often hop as small polarons."}}, "run_times": {"this_property": ["r²SCAN+rVV10 single point with band energies, 5 runs (16 atoms, 98 k-points, spin-polarised): from 62 s (bands at 19 k-points) to 2.1 min (bands at 320 k-points) on 16 vCPUs (AMD EPYC), summing to 8.2 min.", "BoltzTraP2, band interpolation and Boltzmann transport (16 atoms, 11 bands, 245 irreducible k-points): 5 s on 4 vCPUs (AMD EPYC).", "Together these used 2.2 vCPU-hours."]}}